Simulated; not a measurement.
{"formula": "Cs3CaSn2Br9", "space_group": "P-3m1", "property": "Mössbauer parameters", "of": {"nucleus": "119Sn"}, "method": {"name": "r²SCAN+rVV10", "program": "dft", "known_error": "In our tests its isomer shifts missed 27 measured ones by 0.12 mm/s on average, and its splittings were typically a quarter off, and too large for tin(II)."}, "notes": ["The parameters are for atoms at rest. Velocities are for the γ ray of 23.87 keV. The splitting has the sign of eQVzz, for the excited level's tabulated quadrupole moment Q of −132 mb (Stone, IAEA, INDC(NDS)-0833, 2021).", "The isomer shift is against CaSnO₃ or SnO₂, from the density at the nucleus by a straight line that is fitted to the measured shifts of 27 sites. How well it ranks similar crystals hasn't been tested.", "Spin–orbit coupling is left out, which can move the gradients at and beside Sn. In our tests it moved some heavy elements' by next to nothing, and Bi's in Bi₂Se₃ by over half.", "The remaining notes are on the crystal's structure and ground state.", "The gap of a halide in r²SCAN+rVV10 is typically 25 to 35% too narrow, by our tests.", "With spin–orbit coupling a gap in r²SCAN+rVV10 is usually too narrow, so it needn't be nearer the real one than the gap without."], "values": {"sites": {"Sn": {"isomer_shift_mm_per_s": 4.16, "quadrupole_splitting_mm_per_s": 0.0, "Vzz_1e21_V_per_m2": 0.052, "asymmetry": 0, "Vzz_axis": "along c"}}}, "structure": {"cell": {"a": 8.133, "c": 9.961}, "sites": [["Cs", "1a", 0, 0, 0], ["Cs", "2d", "1/3", "2/3", 0.3362], ["Ca", "1b", 0, 0, 0.5], ["Sn", "2d", "1/3", "2/3", 0.8321], ["Br", "3e", 0.5, 0, 0], ["Br", "6i", 0.1641, 0.8359, 0.6639]], "relaxed_in": "r²SCAN+rVV10", "starting_structure": "a calculated one from the Alexandria database"}, "ground_state": {"method": "r²SCAN+rVV10", "program": "dft", "energy_above_hull_meV_per_atom": 18, "magnetic_order": "none"}, "notes_on_the_results": {"notes": ["By Löwdin's projections, Sn's valence shell holds 1.92 s and 1.50 p electrons, of which the p orbital along the axis of Vzz holds 0.50 electrons, and the two across it 0.50 each on average. These counts move charge from anions to cations, so they compare only between sites with like neighbours, and to about 0.03 electron. In our tests an imbalance of under 0.2 electron followed the gradient poorly. In a few test crystals an s electron was worth about +3.6 mm/s of shift, and a p electron −0.4."]}, "run_times": {"this_property": ["r²SCAN+rVV10 single point with electric field gradients (15 atoms, 100 k-points): 14 s on 16 vCPUs (Intel Xeon).", "r²SCAN+rVV10 single point (15 atoms, 100 k-points): 12 s on 16 vCPUs (Intel Xeon).", "Together these used 6.9 vCPU-minutes."]}}